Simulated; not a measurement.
{"series": "Mg adatoms at steps of Ti", "what_changes": "the step", "about": "These values are gathered from the members' own records, and the series may have further members that aren't given here. A pair of members is compared in the methods that have both. The methods disagree on it if two put it in opposite orders, each by more than any stated margin, and it's otherwise too close to tell if one is within that margin. Signs are counted likewise. A percentage is null where the mean size is within the margin. Agreement between methods doesn't show that they're right.", "quantities": [{"quantity": "barrier for hopping along the step's foot, in eV", "methods_and_checks": ["Plane-wave PAW in the DFT code. Sites and paths were searched on a learned potential that was corrected to each member's first method, and were converged in every semilocal one, while any hybrid's values are single points. The steps lie only four to six rows apart, and wider terraces weren't tried. That, the slab's thinness and its k-mesh can each move a small value by a large part of itself. A barrier for hopping is the highest saddle on the lowest route that was found from the adatom's lowest site to a copy of it, less that site's energy. Against 5 measured barriers along steps, r²SCAN+rVV10's median error is 35% (0.27 eV), and against 10 measured Ehrlich–Schwoebel barriers it is 0.15 eV (120% of their mean size), with 0.68 eV the worst. PBEsol's are 39% and 136%, and RPBE's 30% and 98%. Always guessing the median measured value would err by 18% and 0.05 eV (44%), so both miss our marks. It was noticed afterwards that one measured descent probably counts from a trap at the step's brink. Counted so, r²SCAN+rVV10's median error falls to 0.10 eV (85%), which still misses. Real steps have kinks, at which descent can be easier."], "members": [{"member": "a B step (with a triangular microfacet) of Ti(0001)", "note": "Its own record lists a doubt.", "PBEsol": 0.052, "RPBE": 0.098}, {"member": "an A step (with a square microfacet) of Ti(0001)", "PBEsol": 0.158, "r²SCAN+rVV10": 0.173, "RPBE": 0.139}], "agreement": {"margin": 0.02, "all methods": {"on_each_member's_sign": {"agree": 2, "disagree": 0}, "on_each_pair's_order": {"agree": 1, "disagree": 0}}, "RPBE against PBEsol": {"on_each_member's_sign": {"agree": 2, "disagree": 0}, "on_each_pair's_order": {"agree": 1, "disagree": 0}, "mean_difference": 0.0135, "mean_absolute_difference_as_percent_of_the_mean_size": 31.0, "mean_absolute_difference_in_changes_between_members_as_percent_of_their_mean_size": 61.3}}}, {"quantity": "Ehrlich–Schwoebel barrier, by a hop, in eV", "methods_and_checks": ["Plane-wave PAW in the DFT code. Sites and paths were searched on a learned potential that was corrected to each member's first method, and were converged in every semilocal one, while any hybrid's values are single points. The steps lie only four to six rows apart, and wider terraces weren't tried. That, the slab's thinness and its k-mesh can each move a small value by a large part of itself. An Ehrlich–Schwoebel barrier is the descent's saddle less that of the terrace's hop. Against 5 measured barriers along steps, r²SCAN+rVV10's median error is 35% (0.27 eV), and against 10 measured Ehrlich–Schwoebel barriers it is 0.15 eV (120% of their mean size), with 0.68 eV the worst. PBEsol's are 39% and 136%, and RPBE's 30% and 98%. Always guessing the median measured value would err by 18% and 0.05 eV (44%), so both miss our marks. It was noticed afterwards that one measured descent probably counts from a trap at the step's brink. Counted so, r²SCAN+rVV10's median error falls to 0.10 eV (85%), which still misses. Real steps have kinks, at which descent can be easier."], "members": [{"member": "a B step (with a triangular microfacet) of Ti(0001)", "note": "Its own record lists a doubt.", "PBEsol": 0.806, "RPBE": 0.619}, {"member": "an A step (with a square microfacet) of Ti(0001)", "PBEsol": 0.77, "r²SCAN+rVV10": 0.674}]}, {"quantity": "Ehrlich–Schwoebel barrier, by exchange, in eV", "methods_and_checks": ["Plane-wave PAW in the DFT code. Sites and paths were searched on a learned potential that was corrected to each member's first method, and were converged in every semilocal one, while any hybrid's values are single points. The steps lie only four to six rows apart, and wider terraces weren't tried. That, the slab's thinness and its k-mesh can each move a small value by a large part of itself. An Ehrlich–Schwoebel barrier is the descent's saddle less that of the terrace's hop. Against 5 measured barriers along steps, r²SCAN+rVV10's median error is 35% (0.27 eV), and against 10 measured Ehrlich–Schwoebel barriers it is 0.15 eV (120% of their mean size), with 0.68 eV the worst. PBEsol's are 39% and 136%, and RPBE's 30% and 98%. Always guessing the median measured value would err by 18% and 0.05 eV (44%), so both miss our marks. It was noticed afterwards that one measured descent probably counts from a trap at the step's brink. Counted so, r²SCAN+rVV10's median error falls to 0.10 eV (85%), which still misses. Real steps have kinks, at which descent can be easier."], "members": [{"member": "a B step (with a triangular microfacet) of Ti(0001)", "note": "Its own record lists a doubt.", "PBEsol": 0.567, "RPBE": 0.521}, {"member": "an A step (with a square microfacet) of Ti(0001)", "PBEsol": 0.932, "r²SCAN+rVV10": 0.682}]}, {"quantity": "energy at the step's foot, from the terrace, in eV", "methods_and_checks": ["Plane-wave PAW in the DFT code. Sites and paths were searched on a learned potential that was corrected to each member's first method, and were converged in every semilocal one, while any hybrid's values are single points. The steps lie only four to six rows apart, and wider terraces weren't tried. That, the slab's thinness and its k-mesh can each move a small value by a large part of itself. It is negative where the step's foot binds the adatom more strongly than the terrace does. It wasn't checked against measurements."], "members": [{"member": "a B step (with a triangular microfacet) of Ti(0001)", "note": "Its own record lists a doubt.", "PBEsol": -0.172, "RPBE": -0.245}, {"member": "an A step (with a square microfacet) of Ti(0001)", "PBEsol": -0.267, "r²SCAN+rVV10": -0.218}]}, {"quantity": "adsorption energy at the step's foot, in eV", "methods_and_checks": ["Plane-wave PAW in the DFT code. Sites and paths were searched on a learned potential that was corrected to each member's first method, and were converged in every semilocal one, while any hybrid's values are single points. The steps lie only four to six rows apart, and wider terraces weren't tried. That, the slab's thinness and its k-mesh can each move a small value by a large part of itself. An adsorption energy is from the clean slab and the free atom, and is negative where the atom binds. Against 26 measured adsorption energies of metal atoms, nearly all on metals, r²SCAN+rVV10's median error is 26% (0.53 eV; always guessing the measured median gives 15%), and it binds too strongly in 21. That misses our mark of 10%."], "members": [{"member": "a B step (with a triangular microfacet) of Ti(0001)", "note": "Its own record lists a doubt.", "PBEsol": -2.284, "r²SCAN+rVV10": -2.3, "RPBE": -1.773}, {"member": "an A step (with a square microfacet) of Ti(0001)", "PBEsol": -2.372, "r²SCAN+rVV10": -2.4, "RPBE": -1.86}], "agreement": {"margin": 0.02, "all methods": {"on_each_member's_sign": {"agree": 2, "disagree": 0}, "on_each_pair's_order": {"agree": 1, "disagree": 0}}, "r²SCAN+rVV10 against PBEsol": {"on_each_member's_sign": {"agree": 2, "disagree": 0}, "on_each_pair's_order": {"agree": 1, "disagree": 0}, "mean_difference": -0.022, "mean_absolute_difference_as_percent_of_the_mean_size": 0.9, "mean_absolute_difference_in_changes_between_members_as_percent_of_their_mean_size": 13.6}, "RPBE against PBEsol": {"on_each_member's_sign": {"agree": 2, "disagree": 0}, "on_each_pair's_order": {"agree": 1, "disagree": 0}, "mean_difference": 0.511, "mean_absolute_difference_as_percent_of_the_mean_size": 22.0, "mean_absolute_difference_in_changes_between_members_as_percent_of_their_mean_size": 1.1}}}]}